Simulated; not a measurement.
{"formula": "Mg3PdCu", "space_group": "Cmcm", "property": "electric field gradients and quadrupole couplings", "method": {"name": "r²SCAN", "program": "dft", "known_error": "In our tests on 74 crystals, 83 quadrupole couplings of various elements lay typically 10% from the measured ones, and within 25% four times in five, though small ones can be far off."}, "notes": ["The gradients are for atoms at rest. Vzz is the tensor's principal value of largest size. A coupling is the size of eQVzz/h, for the isotope's tabulated quadrupole moment Q (Stone, IAEA, INDC(NDS)-0833, 2021). A site's number counts its element's sites in the structure's order."], "caution": "Some of these results are doubtful; see the notes after them.", "values": {"sites": {"Mg1": {"Vzz_1e21_V_per_m2": -0.49, "asymmetry": 0.23, "isotope": "25Mg", "quadrupole_coupling_size_MHz": 2.37, "highest_NQR_line_MHz": 0.703}, "Mg2": {"Vzz_1e21_V_per_m2": 0.13, "asymmetry": 0.11, "isotope": "25Mg", "quadrupole_coupling_size_MHz": 0.621, "highest_NQR_line_MHz": 0.186}, "Mg3": {"Vzz_1e21_V_per_m2": -0.53, "asymmetry": 0.33, "isotope": "25Mg", "quadrupole_coupling_size_MHz": 2.54, "highest_NQR_line_MHz": 0.745}, "Pd": {"Vzz_1e21_V_per_m2": null}, "Cu": {"Vzz_1e21_V_per_m2": 0.38, "asymmetry": 0.06, "Vzz_axis": "along b", "isotope": "63Cu", "quadrupole_coupling_size_MHz": 2.02, "highest_NQR_line_MHz": 1.01}}}, "structure": {"cell": {"a": 4.48, "b": 16.773, "c": 4.48}, "sites": [["Mg", "4c", 0, 0.0658, 0.25], ["Mg", "4c", 0, 0.2497, 0.25], ["Mg", "4c", 0, 0.433, 0.25], ["Pd", "4c", 0, 0.8442, 0.25], ["Cu", "4c", 0, 0.6584, 0.25]], "relaxed_in": "r²SCAN", "starting_structure": "a calculated one from the Alexandria database"}, "ground_state": {"method": "r²SCAN", "program": "dft", "energy_above_hull_meV_per_atom": 38, "magnetic_order": "none"}, "notes_on_the_results": {"notes": ["In 10²¹ V/m², Vzz comes out as +0.09 (asymmetry 0.17) at Pd. That isn't given as a value, since it changes much with the k-points.", "At Cu, a coarser mesh of k-points changes the gradient by 10%.", "By Löwdin's projections, Cu's d orbitals hold 9.87 electrons, and dxy + dx²−y² − (dxz + dyz)/2 − dz² is 0.00, with z along the axis of Vzz. These counts move charge from anions to cations, so they compare only between sites with like neighbours, and to about 0.03 electron. A positive imbalance makes Vzz more positive, but uneven p orbitals, which aren't counted, often outweigh it.", "At Mg1, Mg2 and Mg3, a coarser mesh of k-points may change the gradient by up to a quarter, or by 0.04 × 10²¹ V/m² where it is small."]}, "run_times": {"this_property": ["r²SCAN single point with electric field gradients, 2 runs (10 atoms): 13 s (1,050 k-points) and 22 s (2,400 k-points) on 16 vCPUs (AMD EPYC).", "r²SCAN single point (10 atoms, 512 k-points): 35 s on 4 vCPUs (AMD EPYC).", "Together these used 12 vCPU-minutes."]}}